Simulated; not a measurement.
{"formula": "La4GeSb2Te", "space_group": "P2/m", "property": "relaxed structure and formation energy", "method": {"name": "r²SCAN+rVV10", "program": "dft"}, "notes": ["A learned potential took the relaxation's first steps, and DFT finished it. No distortion of lower symmetry was looked for, except any that an order of spins or orbitals brings, so the crystal may be unstable against one.", "The values with spin–orbit coupling rest on a further run, with no atom moved. All the others leave it out.", "The hull is built from a list of measured and predicted phases of these elements, in the same method. Most of those were relaxed by a learned potential and then loosely by DFT, which in a few left the potential's cell as it was.", "The states at the Fermi level are averaged over about 0.1 eV.", "A label such as La1 counts that element's sites, in the structure's order.", "The formation energy is relative to double hcp La, diamond Ge, rhombohedral Sb and trigonal Te.", "Our list of phases has no other structure of this formula, so none was compared."], "structure": {"cell": {"a": 7.888, "b": 4.554, "c": 7.915, "beta": 109.27}, "sites": [["La", "2m", 0.2482, 0, 0.7627], ["La", "2n", 0.2415, 0.5, 0.2377], ["Ge", "1a", 0, 0, 0], ["Sb", "1e", 0.5, 0.5, 0], ["Sb", "1g", 0.5, 0, 0.5], ["Te", "1f", 0, 0.5, 0.5]], "relaxed_in": "r²SCAN+rVV10", "before_relaxation": {"source": "a calculated one from the Alexandria database", "space_group": "P2/m", "cell": {"a": 7.911, "b": 4.565, "c": 7.932, "beta": 109.28}, "sites": [["La", "2m", 0.2482, 0, 0.7618], ["La", "2n", 0.2414, 0.5, 0.2379], ["Ge", "1a", 0, 0, 0], ["Sb", "1e", 0.5, 0.5, 0], ["Sb", "1g", 0.5, 0, 0.5], ["Te", "1f", 0, 0.5, 0.5]]}}, "values": {"formation_energy_eV_per_atom": -1.485, "energy_above_hull_meV_per_atom": 25, "cohesive_energy_eV_per_atom": 5.12, "band_gap_eV": 0.0, "states_at_fermi_level_per_eV_per_atom": 0.14, "unenhanced_sommerfeld_coefficient_mJ_per_K2_per_mol_of_atoms": 0.32, "density_g_per_cm3": 6.18, "volume_Å3_per_atom": 33.55, "magnetic_order": "none", "formation_energy_with_spin_orbit_eV_per_atom": -1.487, "band_gap_with_spin_orbit_eV": 0.0, "states_at_fermi_level_with_spin_orbit_per_eV_per_atom": 0.14, "dimensions_of_bonding": 3, "is_polar": false, "nearest_neighbours_Å": {"La–Ge": 3.13, "La–Sb": 3.19, "La–Te": 3.25}, "neighbours": {"La1": "1 Ge at 3.13 Å, 3 Sb (2 at 3.19 and 1 at 3.32 Å) and 2 Te at 3.26 Å", "La2": "2 Ge at 3.16 Å, 3 Sb (1 at 3.20 and 2 at 3.30 Å) and 1 Te at 3.25 Å", "Ge": "6 La (2 at 3.13 and 4 at 3.16 Å) [octahedron]", "Sb1": "6 La (4 at 3.19 and 2 at 3.20 Å) [octahedron]", "Sb2": "6 La (4 at 3.30 and 2 at 3.32 Å) [octahedron]", "Te": "6 La (2 at 3.25 and 4 at 3.26 Å) [TeLa₆ octahedron]"}, "lowest_mixture_of_other_formulas": [{"formula": "La6Sb5Te", "space_group": "C2/m", "share_of_atoms": 0.6, "formation_energy_eV_per_atom": -1.609, "structure_is_from": "Alexandria"}, {"formula": "La2GeTe", "space_group": "R-3m", "share_of_atoms": 0.3, "formation_energy_eV_per_atom": -1.494, "structure_is_from": "Alexandria"}, {"formula": "LaGe", "space_group": "Cmcm", "share_of_atoms": 0.1, "formation_energy_eV_per_atom": -0.961, "structure_is_from": "the Materials Project"}], "energy_above_that_mixture_meV_per_atom": 25}, "notes_on_the_results": {"notes": ["No lower state came from starting with parallel or opposed spins.", "It has no gap, as the valence and conduction bands overlap, by at least 0.62 eV.", "With spin–orbit coupling it has no gap, as the valence and conduction bands overlap by at least 0.55 eV. Without it there is none, as they overlap by at least 0.62 eV. The two overlaps come from different k-points, so a change in them needn't all be the coupling's."], "on_the_method": {"known_error": "On compounds with a large volume per atom in our tests, it missed measured formation enthalpies by 0.06 eV per atom and volumes by 1.7% on average. Its competing phases and elements may have used any of our builds. Put on one zero, their energies agreed within 0.13 meV per atom in nine of ten, but about one magnetic run in fifty ended in another state."}}, "run_times": {"relaxation_and_ground_state": ["The learned potential PET-MAD, first guess at the structure, which DFT may not use (8 atoms): 15 s on 4 vCPUs (AMD EPYC).", "r²SCAN+rVV10 single point, 6 runs (8 atoms): from 14 s (120 k-points, light settings) to 18 s (32 k-points, spin-polarised) on 4 vCPUs (AMD EPYC), summing to 91 s.", "r²SCAN+rVV10 single point, 8 runs: from 7 s (8 atoms, 120 k-points, spin-polarised, light settings) to 16 s (16 atoms, 4×4×4 k-mesh, spin-polarised, light settings) on 16 vCPUs (AMD EPYC), summing to 1.7 min.", "r²SCAN+rVV10 relaxation (8 atoms, 128 k-points, 5 steps): 12 s on 16 vCPUs (AMD EPYC).", "r²SCAN+rVV10 single point with band energies, 3 runs (8 atoms, 168 k-points): from 9 s (bands at 27 k-points) to 16 s (bands at 261 k-points) on 16 vCPUs (AMD EPYC), summing to 34 s.", "r²SCAN+rVV10 single point with density of states (8 atoms, 80 k-points, 640-point k-mesh for the density of states): 13 s on 16 vCPUs (AMD EPYC).", "r²SCAN+rVV10+SOC single point with density of states (8 atoms, 80 k-points, 640-point k-mesh for the density of states): 50 s on 16 vCPUs (AMD EPYC).", "r²SCAN+rVV10+SOC single point with band energies (8 atoms, 80 k-points, bands at 13 k-points): 19 s on 16 vCPUs (AMD EPYC).", "Together these used 68 vCPU-minutes."]}}